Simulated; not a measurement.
{"series": "Pd on Si's site in 4H-SiC, at each charge, as a scatterer of heat", "what_changes": "the charge", "about": "These values are gathered from the members' own records, and the series may have further members that aren't given here. A pair of members is compared in the methods that have both. The methods disagree on it if two put it in opposite orders, each by more than any stated margin, and it's otherwise too close to tell if one is within that margin. Signs are counted likewise. A percentage is null where the mean size is within the margin. Agreement between methods doesn't show that they're right.", "quantities": [{"quantity": "the thermal resistivity that 1e20 defects per cm³ add at 300 K, in m K/kW", "methods_and_checks": ["Each value is from VASP's force constants in that method, our T-matrix for one defect, and phono3py's Boltzmann equation, with our own sum over the three lowest branches. HSE06 and PBEsol take part of their force constants from r²SCAN, so the three aren't independent. Scattering by free carriers is left out, and for dopants that give them the measured added resistivity is typically four times r²SCAN's. For other impurities r²SCAN's is typically off by a factor of 1.6, either way. Both missed our pass mark of 1.5. Defects nearly always lower the conductivity, so the tally of signs says little here."], "members": [{"member": "a charge of +2", "note": "It's at 2b (0.3333, 0.6667, 0.25).", "r²SCAN": 4.16, "HSE06": 4.11, "PBEsol": 4.49}, {"member": "a charge of −1", "note": "It's at 2b (0.3333, 0.6667, 0.25).", "r²SCAN": 4.15, "HSE06": 4.08, "PBEsol": 4.48}], "agreement": {"all methods": {"on_each_member's_sign": {"agree": 2, "disagree": 0}, "on_each_pair's_order": {"agree": 1, "disagree": 0}}, "HSE06 against r²SCAN": {"on_each_member's_sign": {"agree": 2, "disagree": 0}, "on_each_pair's_order": {"agree": 1, "disagree": 0}, "mean_difference": -0.06, "mean_absolute_difference_as_percent_of_the_mean_size": 1.4, "mean_absolute_difference_in_changes_between_members_as_percent_of_their_mean_size": 200.0}, "PBEsol against r²SCAN": {"on_each_member's_sign": {"agree": 2, "disagree": 0}, "on_each_pair's_order": {"agree": 1, "disagree": 0}, "mean_difference": 0.33, "mean_absolute_difference_as_percent_of_the_mean_size": 7.9, "mean_absolute_difference_in_changes_between_members_as_percent_of_their_mean_size": 0.0}}}, {"quantity": "the fall in the conductivity, as a mean over directions, at 300 K with 1e20 defects per cm³, in per cent", "methods_and_checks": ["Each value is from VASP's force constants in that method, our T-matrix for one defect, and phono3py's Boltzmann equation, with our own sum over the three lowest branches. HSE06 and PBEsol take part of their force constants from r²SCAN, so the three aren't independent. Scattering by free carriers is left out, and for dopants that give them the measured added resistivity is typically four times r²SCAN's. For other impurities r²SCAN's is typically off by a factor of 1.6, either way. Both missed our pass mark of 1.5. Defects nearly always lower the conductivity, so the tally of signs says little here."], "members": [{"member": "a charge of +2", "note": "It's at 2b (0.3333, 0.6667, 0.25).", "r²SCAN": 63.1, "HSE06": 65.1, "PBEsol": 65.1}, {"member": "a charge of −1", "note": "It's at 2b (0.3333, 0.6667, 0.25).", "r²SCAN": 63.1, "HSE06": 64.9, "PBEsol": 65.0}], "agreement": {"margin": 1.0, "all methods": {"on_each_member's_sign": {"agree": 2, "disagree": 0}, "on_each_pair's_order": {"agree": 0, "disagree": 0, "too_close_to_tell": 1}}, "HSE06 against r²SCAN": {"on_each_member's_sign": {"agree": 2, "disagree": 0}, "on_each_pair's_order": {"agree": 0, "disagree": 0, "too_close_to_tell": 1}, "mean_difference": 1.9, "mean_absolute_difference_as_percent_of_the_mean_size": 3.0, "mean_absolute_difference_in_changes_between_members_as_percent_of_their_mean_size": null}, "PBEsol against r²SCAN": {"on_each_member's_sign": {"agree": 2, "disagree": 0}, "on_each_pair's_order": {"agree": 0, "disagree": 0, "too_close_to_tell": 1}, "mean_difference": 1.95, "mean_absolute_difference_as_percent_of_the_mean_size": 3.1, "mean_absolute_difference_in_changes_between_members_as_percent_of_their_mean_size": null}}}, {"quantity": "the guest's mean stiffness against being moved alone, as a change in per cent from that of the atom that it replaces", "methods_and_checks": ["Each value is from VASP's force constants in that method, our T-matrix for one defect, and phono3py's Boltzmann equation, with our own sum over the three lowest branches. HSE06 and PBEsol take part of their force constants from r²SCAN, so the three aren't independent. Scattering by free carriers is left out, and for dopants that give them the measured added resistivity is typically four times r²SCAN's. For other impurities r²SCAN's is typically off by a factor of 1.6, either way. Both missed our pass mark of 1.5."], "members": [{"member": "a charge of +2", "note": "It's at 2b (0.3333, 0.6667, 0.25).", "r²SCAN": -38.0, "HSE06": -39.0, "PBEsol": -36.0}, {"member": "a charge of −1", "note": "It's at 2b (0.3333, 0.6667, 0.25).", "r²SCAN": -48.0, "HSE06": -47.0, "PBEsol": -47.0}], "agreement": {"margin": 2.0, "all methods": {"on_each_member's_sign": {"agree": 2, "disagree": 0}, "on_each_pair's_order": {"agree": 1, "disagree": 0}}, "HSE06 against r²SCAN": {"on_each_member's_sign": {"agree": 2, "disagree": 0}, "on_each_pair's_order": {"agree": 1, "disagree": 0}, "mean_difference": 0.0, "mean_absolute_difference_as_percent_of_the_mean_size": 2.3, "mean_absolute_difference_in_changes_between_members_as_percent_of_their_mean_size": 20.0}, "PBEsol against r²SCAN": {"on_each_member's_sign": {"agree": 2, "disagree": 0}, "on_each_pair's_order": {"agree": 1, "disagree": 0}, "mean_difference": 1.5, "mean_absolute_difference_as_percent_of_the_mean_size": 3.5, "mean_absolute_difference_in_changes_between_members_as_percent_of_their_mean_size": 10.0}}}]}